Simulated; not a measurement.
{"formula": "Cs3Ba2NpSe6", "space_group": "C2/m", "property": "Bader charges", "method": {"name": "r²SCAN+rVV10, with Bader's analysis of the density", "program": "our DFT code", "known_error": "In our tests on over 100 crystals, our DFT code's and VASP's mean charges of an element differed by 0.01 e in the median, and by about 0.3 e at most, in perchlorates, where our DFT code's match a calculation with all the electrons."}, "notes": ["A Bader charge is not an oxidation state: in a salt it's usually smaller, and in an alloy it also counts how the atoms share the space.", "Our own script averages the atoms' charges, and gives any maximum of the density on a bond between two like atoms of a non-metal or metalloid to those atoms.", "The values leave out spin–orbit coupling.", "The remaining notes are on the crystal's structure and ground state.", "A partly filled 5f shell has several states in r²SCAN, and a calculation can end in one that is up to 0.1 eV per atom above the lowest, with another gap and another ranking of the magnetic orders.", "The ground state's moments on neptunium are the spins alone, without the orbital moments that spin–orbit coupling brings. The real moments on neptunium, and their order, may be quite different, or they may vanish.", "r²SCAN puts the filled 5f levels of neptunium too high and the empty ones too low, so the real gap may be much wider than r²SCAN's.", "With spin–orbit coupling a gap in r²SCAN+rVV10 is usually too narrow, so it needn't be nearer the real one than the gap without.", "r²SCAN+rVV10 can choose the wrong magnetic order, or give one to a crystal that really has none."], "caution": "The crystal's structure or ground state is in some doubt; see the notes after the results.", "structure": {"cell": {"a": 7.93, "b": 13.665, "c": 8.657, "beta": 107.65}, "sites": [["Cs", "2a", 0, 0, 0], ["Cs", "4g", 0, 0.3229, 0], ["Ba", "4h", 0, 0.1655, 0.5], ["Np", "2d", 0, 0.5, 0.5], ["Se", "4i", 0.2805, 0, 0.6998], ["Se", "8j", 0.2091, 0.3555, 0.6945]], "relaxed_in": "r²SCAN+rVV10", "starting_structure": "a calculated one from the Alexandria database"}, "values": {"mean_charges_e": {"Cs": 0.77, "Ba": 1.44, "Np": 1.92, "Se": -1.19}, "mean_basin_volumes_Å3": {"Cs": 40.3, "Ba": 28.7, "Np": 20.0, "Se": 41.3}}, "ground_state": {"method": "r²SCAN+rVV10", "program": "our DFT code", "energy_above_hull_meV_per_atom": 22, "magnetic_order": "antiferromagnetic"}, "notes_on_the_results": {"notes": ["The remaining notes are on the crystal's structure and ground state.", "The ground state's band edges weren't searched for again with spin–orbit coupling, so its gap with that may be too wide."]}, "run_times": {"this_property": ["Our DFT code, r²SCAN+rVV10 single point with Bader charges (24 atoms, 48 k-points, spin-polarised): 3.6 min on 16 vCPUs (Intel Xeon)."]}}